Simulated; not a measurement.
{"formula": "SrS3O9", "space_group": "P2_1", "property": "refractive index and optical absorption", "method": {"name": "r²SCAN by independent particles, moved to HSE06's gap, without excitons, local fields, phonons or spin–orbit coupling", "program": "dft", "known_error": "In our tests on 54 crystals with direct gaps over 1.2 eV, it missed the refractive index measured below the gap by 3% on average, while Abbe numbers were about a quarter too high, and absorption near the edge was often only half the measured."}, "notes": ["Coordinates of k are in the reciprocal axes of the conventional cell.", "The remaining notes are on the crystal's structure and ground state.", "The gap in r²SCAN is typically 20 to 30% too narrow, by our tests."], "caution": "The crystal's structure or ground state is in some doubt; see the notes after the results.", "structure": {"cell": {"a": 7.148, "b": 7.63, "c": 8.639, "beta": 125.76}, "sites": [["Sr", "2a", 0.072, 0, 0.3409], ["S", "2a", 0.055, 1.0012, 0.7429], ["S", "2a", 0.3063, 0.3975, 0.2221], ["S", "2a", 0.4626, 0.8457, 0.178], ["O", "2a", 0.0729, 0.8232, 0.6951], ["O", "2a", 0.2013, 0.5246, 0.3095], ["O", "2a", 0.1754, 0.4395, 1.0213], ["O", "2a", 0.0475, 0.1339, 0.6187], ["O", "2a", 0.2781, 0.2213, 0.2657], ["O", "2a", 0.2167, 1.0451, 0.9436], ["O", "2a", 0.3544, 0.854, 0.2761], ["O", "2a", 0.335, 0.4553, 0.7405], ["O", "2a", 0.5417, 0.46, 0.332]], "relaxed_in": "r²SCAN", "starting_structure": "a calculated one from the Alexandria database"}, "values": {"refractive_index_at_long_wavelengths": 1.62, "electronic_permittivity": 2.63, "refractive_index_at_589_nm": 1.64, "refractive_index_at_589_nm_by_polarisation": {"along b": 1.61, "at 17° from c": 1.64, "at 19° from a": 1.67}, "birefringence_at_long_wavelengths": 0.052, "birefringence_at_589_nm": 0.055, "abbe_number": 46, "onset_of_direct_absorption_at_1_per_μm_eV": 5.09, "onset_above_band_gap_eV": 0.07, "onset_of_direct_absorption_at_10_per_μm_eV": 5.1, "direct_absorption_at_589_nm_per_μm": 0, "efficiency_of_an_ideal_solar_cell_0.5_μm_thick_by_direct_absorption_percent": 0.0}, "ground_state": {"method": "r²SCAN", "program": "dft", "energy_above_hull_meV_per_atom": 21, "magnetic_order": "none"}, "notes_on_the_results": {"notes": ["Every transition is moved up by 1.28 eV, which makes the least direct gap 5.09 eV, as in HSE06. The band gap in HSE06 is 5.02 eV, and without phonons nothing is absorbed between the two.", "The transition across r²SCAN's least direct gap, at the zone-boundary point k = (0, 0, 0.5), is weak: its Kane energy 2|p|²/m is 0.39 eV, as a mean over polarisations. That is summed over the 2 transitions within about 0.03 eV of the lowest. No transition at that point up to 3.0 eV higher has a mean Kane energy of 1 eV. But absorption is strong just above that gap, so the transition across the least direct gap doesn't describe the edge.", "The polarisations' onsets lie close together: their spread, from where one reaches 1 per μm to where all do, is 0.07 eV.", "Up to 12 eV, the mean ε₂, smoothed, has 5 peaks, of which the lowest in energy and the most prominent are 1.9 at 5.2 eV, 1.4 at 7.0 eV, 1.2 at 7.5 eV and 3.4 at 10.8 eV.", "The onsets share the error of HSE06's gap. In our tests on crystals other than halides to which it gave 4 to 6 eV, HSE06 missed 14 measured band gaps by 0.4 eV on average, nearly always too narrow, and 28 edges of absorption by as much, either way.", "The remaining notes are on the crystal's structure and ground state.", "The crystal's relaxation moved far from the starting structure."]}, "run_times": {"this_property": ["HSE06 single point with band energies (26 atoms, 20 k-points, bands at 6 k-points): 45 s on 16 vCPUs (AMD EPYC).", "r²SCAN single point with independent-particle optics, 2 runs (26 atoms, 40 k-points): 38 s (1 k-point for the optics, 56 empty bands) and 8.6 min (91 empty bands) on 4 vCPUs (AMD EPYC).", "Together these used 49 vCPU-minutes."]}}